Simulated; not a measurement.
{"formula": "LaHfGa", "space_group": "P4/nmm", "property": "a calculation that gave no result", "of": {"calculation": "magnetocrystalline anisotropy", "settings": {"functional": "r2SCAN", "self-consistent": false}}, "method": {"name": "magnetocrystalline anisotropy, for the crystal as relaxed in r²SCAN", "program": "dft"}, "notes": ["The remaining notes are on the crystal's structure and ground state.", "r²SCAN can give a metal moments that are too large, or that the real one lacks, and can choose the wrong order."], "structure": {"origin_choice": 2, "cell": {"a": 4.415, "c": 8.018}, "sites": [["La", "2c", 0.25, 0.25, 0.3497], ["Hf", "2a", 0.75, 0.25, 0], ["Ga", "2c", 0.25, 0.25, 0.7748]], "relaxed_in": "r²SCAN", "starting_structure": "a calculated one from the Alexandria database"}, "ground_state": {"method": "r²SCAN", "program": "dft", "energy_above_hull_meV_per_atom": 82, "magnetic_order": "antiferromagnetic"}, "notes_on_the_results": {"notes": ["The anisotropy is not settled, since the spins' response to spin–orbit coupling could not be solved."]}, "run_times": {"this_calculation": ["r²SCAN single point with force-theorem magnetic anisotropy, stopped by an error (12 atoms, 144 k-points, spin-polarised): 55 s on 16 vCPUs (AMD EPYC)."]}}